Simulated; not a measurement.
{"formula": "HoCrTeO6", "space_group": "P-31c", "property": "band gap and magnetic moments under pressure", "method": {"name": "r²SCAN+U (U = 1 eV on Cr), from cells of slightly less and more volume with the shape and atoms relaxed, at 0 K", "program": "our DFT code", "known_error": "In our tests of r²SCAN on nine mostly stiff crystals without moments, the gap's dE/d ln V was on average 1.0 eV from the measured one and its dE/dP 7 meV per GPa, though a soft crystal's error per GPa can be many times that, and those tests say nothing of a magnet's slopes; none of those tests used our PAW files with 4f in the core."}, "notes": ["With 4f held in the core, the band edges are those of the other electrons, and the real crystal may have a 4f level between them.", "The slopes leave out spin–orbit coupling, which can change them.", "The remaining notes are on the crystal's structure and ground state.", "Ho is calculated as trivalent, with its 4f electrons held in the core, so their moment and levels are left out. Its PAW file is pslibrary's, regenerated with an added f projector that was set by agreement with VASP.", "In our tests on oxides, the gap in r²SCAN with a U missed measured ones by 0.5 eV on average, and was about as often too wide as too narrow.", "The ground state's values with spin–orbit coupling are our DFT code's without it, plus the changes that VASP finds in r²SCAN+U, since our DFT code can't add it with our PAW files that hold 4f electrons in the core.", "r²SCAN+U can choose the wrong magnetic order, or give one to a crystal that really has none."], "caution": "Some of these results are doubtful; see the notes after them.", "values": {"gap_slope_with_pressure_meV_per_GPa": 20.9, "gap_slope_with_log_volume_eV": -3.41, "least_direct_gap_slope_with_log_volume_eV": null, "log_moment_slope_with_log_volume": 0.12, "hydrostatic_bulk_modulus_GPa": 163}, "structure": {"cell": {"a": 5.113, "c": 9.656}, "sites": [["Ho", "2b", 0, 0, 0], ["Cr", "2c", "1/3", "2/3", 0.25], ["Te", "2d", "2/3", "1/3", 0.25], ["O", "12i", 0.009, 0.3642, 0.6395]], "relaxed_in": "r²SCAN+U (U = 1 eV on Cr)", "starting_structure": "a calculated one from the Materials Project"}, "ground_state": {"method": "r²SCAN+U", "program": "our DFT code", "energy_above_hull_meV_per_atom": 0, "band_gap_eV": 3.19, "band_gap_with_spin_orbit_eV": 3.19, "magnetic_order_without_4f_moments": "antiferromagnetic"}, "notes_on_the_results": {"notes": ["With 2% less and more volume (steps of 0.02 in ln V), and the shape and atoms relaxed, in the same magnetic order, the pressure changes by +3.40 and −3.12 GPa, which is a bulk modulus of 163 GPa. Each 1% of volume changes a by 0.23% and c by 0.54%.", "The r²SCAN+U gap changes by +68 meV when squeezed and by −69 meV when stretched, so dE/d ln V is −3.41 eV and dE/dP is 20.9 meV per GPa.", "The least direct gap changes by +43 meV when squeezed and by −73 meV when stretched. Those make no single slope. The squeezed side alone gives a dE/d ln V of −2.14 eV and the stretched side −3.64, and neither counts as a result.", "The integral of the spin density's size, which is 0.35 μB per atom, changes by −0.25% when squeezed and by +0.25% when stretched, so d ln m/d ln V is 0.12.", "The remaining notes are on the crystal's structure and ground state.", "Learned potentials relaxed some other structures of this formula and put them higher, and DFT didn't calculate them, so one may still be lower."]}, "run_times": {"this_property": ["Our DFT code, r²SCAN+U relaxation in a fixed cell, 7 runs (36 atoms, 90 k-points, spin-polarised): from 64 s (2 steps) to 2.0 min (5 steps) on 16 vCPUs (AMD EPYC), summing to 12 min.", "Our DFT code, r²SCAN+U single point with band energies, 3 runs (36 atoms, 90 k-points, bands at 63 k-points, spin-polarised): 59 to 67 s each on 16 vCPUs (AMD EPYC), summing to 3.2 min.", "Together these used 4.0 vCPU-hours."]}}